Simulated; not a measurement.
{"formula": "PbF2", "space_group": "Fm-3m", "property": "the electronic and static permittivities, Born charges and optical vibrations at Γ", "method": {"name": "the dielectric response, starting from the crystal as relaxed in PBE", "program": "our DFT code", "run_in": "PBE", "as_run": ["Our DFT code calculated the response to a field and the vibrations at Γ by perturbation theory in PBE, for the relaxed crystal."], "by_quantity": ["birefringence: PBE, of the electrons alone, at long wavelengths; in size", "refractive index: PBE, of the electrons alone, at long wavelengths"], "in_general": "Perturbation theory gives the electronic permittivity and, except in most magnets, the Born charges. Where it can't take the ground state's functional, another stands in. Harmonic vibrations give the ions' part. Against measurements, r²SCAN's electronic permittivity was typically 5% off (HSE06's 2%), at worst 31% high or 66% low, and the top frequency 3%. Across 120 crystals, r²SCAN's static permittivity was typically 4% off below 20, and 21% above. Our DFT code gives the electrons' response and force constants. A repeat uses VASP. Our own scripts take slopes where runs give only forces or Berry phases, impose symmetry and sum rules, find the modes, and apply Gonze and Lee's formulas."}, "notes": ["Our DFT code calculated the response to a field and the vibrations at Γ by perturbation theory in PBE, for the relaxed crystal."], "values": {"electronic_permittivity": 3.29, "static_permittivity": 35.6, "refractive_index": 1.814, "birefringence": 0, "lowest_optical_vibration_at_Γ_in_cm⁻¹": 94, "highest_vibration_at_Γ_without_the_longitudinal_shift_in_cm⁻¹": 236, "highest_vibration_at_Γ_with_the_longitudinal_shift_in_cm⁻¹": 309}, "structure": {"cell": {"a": 6.001}, "sites": [["Pb", "4a", 0, 0, 0], ["F", "8c", 0.25, 0.25, 0.25]], "relaxed_in": "PBE", "starting_structure": "a measured one from the Crystallography Open Database"}, "notes_on_the_results": {"notes": ["Electronic permittivity ε∞, with the ions held: 3.29. Well below the gap and above the vibrations, the mean gives a refractive index of 1.814.", "Born charges in e, as means over directions: Pb +3.17, F −1.58.", "Static permittivity, with the ions free and the cell held: 35.6. The ions' part comes from the vibration at 94 cm⁻¹, whose kinetic energy is 85% F and 15% Pb.", "Optical vibrations at Γ, without the longitudinal shift, in cm⁻¹: 94* (×3), 236 (×3). Those marked * are infrared-active. The lowest one's kinetic energy is 85% F and 15% Pb, and the highest one's 100% F. With the field that a long polar wave brings, the highest frequency in any direction is 309 cm⁻¹, and that vibration's kinetic energy is 85% F and 15% Pb."]}, "run_times": {"this_calculation": ["Our DFT code, PBE DFPT Γ-point phonons, permittivity and Born charges with their ground state (3 atoms, 6×6×6 k-mesh): 39 s on 4 vCPUs (Intel Xeon)."]}}